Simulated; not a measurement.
{"formula": "Ba3MnFe2O8", "space_group": "P-3m1", "property": "altermagnetism and spin splitting", "method": {"name": "r²SCAN+U (U = 1.7 eV on Mn and 2.5 eV on Fe)", "program": "dft", "known_error": "Its classing of a given order agreed with a second analysis for all 137 antiferromagnets in our tests, so it is as sure as the calculated order and structure."}, "notes": ["The remaining notes are on the crystal's structure and ground state.", "In our tests on oxides, the gap in r²SCAN with a U missed measured ones by 0.5 eV on average, and was about as often too wide as too narrow.", "r²SCAN+U can choose the wrong magnetic order, or give one to a crystal that really has none."], "structure": {"cell": {"a": 5.696, "c": 7.387}, "sites": [["Ba", "1a", 0, 0, 0], ["Ba", "2d", "1/3", "2/3", 0.341], ["Mn", "1b", 0, 0, 0.5], ["Fe", "2d", "1/3", "2/3", 0.7667], ["O", "2d", "1/3", "2/3", 0.0065], ["O", "6i", 0.1588, 0.8412, 0.6602]], "relaxed_in": "r²SCAN+U (U = 1.7 eV on Mn and 2.5 eV on Fe)", "starting_structure": "a calculated one from the Alexandria database"}, "values": {"is_altermagnet": false, "largest_spin_moment_within_a_sphere_μB": 3.53}, "ground_state": {"method": "r²SCAN+U", "program": "dft", "energy_above_hull_meV_per_atom": 81, "magnetic_order": "antiferromagnetic"}, "notes_on_the_results": {"notes": ["In the calculated order, spins are parallel out to 3.83 Å, and opposed in all of the Fe–Fe pairs at 4.76 Å and in none at 5.13 Å. The real crystal's pattern can be another.", "It isn't an altermagnet, since a translation takes one spin's atoms to the other's, which makes the two spins' bands the same at every k-point. None of the orders that were searched is one."]}}